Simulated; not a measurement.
{"film": "amorphous In–Ga oxide (In:Ga = 2:1)", "defect": "one H in an oxygen vacancy", "method": "Plane-wave PAW DFT in VASP 6.6.1, with the potentials In_d, Ga_d_GW, Zn, O and H, at 450 eV, in a periodic amorphous cell of about 72 metal atoms, made self-consistent at the one k-point (¼, ¼, ¼). Each run begins with a rough one in PBEsol, which in a charged cell gives a BRMIX warning, as it starts from neutral atoms. Every run is a single point at a structure that r²SCAN relaxed in our DFT code, in a cell that a learned potential had quenched. A defect's structure is a minimum from a search about one site. It needn't be the lowest there, nor its charge the stable one. The cell has one defect for about 100 O, and a uniform background cancels any charge. Its O are matched to the perfect film's by the least movement, which also names any vacant site, and a distance from the defect is from the nearest of that site and its H. r²SCAN and LAK are meta-GGAs, and HSE06 is a screened hybrid. A quadrupole coupling, as NMR sees it, is C_Q = eQV_zz/h, where V_zz is the largest principal value in size of the electric field gradient at the nucleus, with the atoms at rest and no spin. η is that tensor's asymmetry, from 0 to 1, and near 1 the sign of C_Q means little. Q is 2.85783 for ²H, −25.58 for ¹⁷O, 772 for ¹¹⁵In, 107 for ⁷¹Ga and 122 for ⁶⁷Zn, in mb (Pyykkö, Mol. Phys. 116, 1328, 2018), the last good to 8%. The cores are frozen, so their polarisation is left out. The atoms described are any H, any hydroxyl's O, the nearest metal to any H on metal and, where electrons are trapped, the nearby metal or pair of metals whose spheres gain most s electrons in r²SCAN. Beside an H, those must also match the metals that hold the electrons in our DFT code. If that leaves no O or no metal, the most changed one is added, which is that within 4 Å whose 1s level the defect moves most, up or down. In, Ga and Zn count as bonded to O within 2.65, 2.35 and 2.5 Å, and to H within 2.45, 2.2 and 2.25, and H to O within 1.3.", "film's_making": "The film is modelled by 8 cubic, periodic and stoichiometric cells of 180 atoms, with no surface and no hydrogen of their own. A learned potential cooled each from a melt, at 10 K/ps from 1,900 to 700 K, at no pressure. r²SCAN relaxed the cells to zero pressure, though a cube keeps a shear stress of about 1 GPa, and aged them: it put a vacancy (neutral, and +2) or a proton at each O, or a hydride beside each metal atom, relaxed, undid that and relaxed again, and kept any form that was over 0.04 eV lower with no O–O or metal–metal bond. A wider search can still find lower ones. A sputtered or ALD film isn't made so, and its structure may differ.", "known_errors": "Against PySCF's r²SCAN with all electrons in 11 small molecules, the gradients at In, Ga and Zn were on average 10 to 12% too small with the usual potentials, and 2 to 4% with semicore ones, which free the next s and p shells. With either they were about 4% too small at O, and 3% too large at H. In four cells of amorphous InGaZnO₄, semicore potentials raised In's by 10%, Ga's by 9% and Zn's by 4%. No value here is corrected for that. In five defects' cells with the usual potentials, a cutoff of 600 eV or four k-points moved an element's in r²SCAN by under 1% on average. No larger cell was tried, and no second code has repeated a film.", "lab_check": "Against seven measured couplings of Zn, Ga and O in crystalline oxides and hydroxides, r²SCAN's median miss was 20%, which misses our bar of 15%, LAK's 20% and HSE06's 18%. r²SCAN's were 20 to 26% too small at three Ga, 43% at the one Zn, and up to 17% too large at three O. With semicore potentials, which we tried afterwards, its median miss was 18%. We found none at In or H, or in a film.", "series": "Quadrupole couplings: single H atoms in oxygen vacancies in amorphous In–Ga oxide (In:Ga = 2:1)", "cell": {"name": "cell 2, site 101", "atoms_with_no_defect": "In48 Ga24 O108", "side_Å": 13.15, "film's_density_g/cm³": 6.44}, "charge": "−1", "hydrogen_is": "H on metal", "metals_about_the_vacant_site_in_the_perfect_film": "In2Ga", "atoms_within_4_Å_of_the_defect_or_described_below,_by_their_numbers_in_this_cell,_xyz_in_Å": "the vacant site: 1.40 -2.11 -0.32; H 179: 0.00 0.00 0.00; In 35: 1.32 -1.39 0.89; In 40: 0.15 0.72 -1.71; In 6: 2.59 -3.57 -0.39; O 151: 0.77 -1.38 -2.16; Ga 69: -0.59 -2.14 -1.15; O 120: 2.01 0.64 1.28; O 145: -0.87 -2.36 0.72; O 111: -1.83 -0.98 -1.79; O 162: 1.74 -4.10 -2.33; In 37: 1.05 2.48 0.98; O 118: 0.48 2.72 -0.96; O 130: -1.33 -0.11 2.76; O 178: 4.11 -2.99 1.06; O 99: -1.97 1.80 -1.73; O 91: 3.73 -1.87 -2.48; Ga 58: -2.07 1.37 2.07; O 129: -3.16 0.45 0.76; O 173: 4.14 -0.29 -0.01; O 157: -1.02 2.78 1.51; O 77: 1.17 -1.43 2.98; O 174: 2.34 0.87 -2.26; In 44: 2.07 -2.20 -3.65; Ga 64: 3.78 -0.13 -1.82; O 108: -1.10 -3.60 -2.15; O 155: 1.87 -5.53 0.25; In 33: -2.75 -1.47 1.65; In 2: -3.43 0.37 -1.38; Ga 62: -0.95 -3.85 2.03; O 88: -0.87 -5.13 0.70; O 87: 4.15 -4.67 -1.51; In 13: -1.44 3.62 -0.65; O 135: -0.07 1.29 -3.73", "about_this_form": ["Its H is bonded as at charge +1, and metals nearby trap the two further electrons. Except in Ga-rich films with no In, such forms nearly always lie over their site's form at +1 in HSE06, even with the Fermi level at the conduction edge."], "nuclei": [{"nucleus": "²H of atom 179", "is": "an H on metal", "neighbours_(and_how_many_O_each_metal_has)": "In at 1.86 Å (6 O), In at 2.11 Å (3 O); nearest O at 2.47 and 2.62 Å", "C_Q_MHz": {"r²SCAN": 0.04, "LAK": 0.042, "HSE06": 0.042}, "η": {"r²SCAN": 0.19, "LAK": 0.19, "HSE06": 0.2}}, {"nucleus": "¹⁷O of atom 145", "is": "the most changed O within 4 Å", "neighbours_(and_how_many_O_each_metal_has)": "Ga at 1.91 Å (4 O), Ga at 1.98 Å (5 O), In at 2.27 Å (6 O), In at 2.40 Å (3 O)", "from_the_defect_Å": 2.51, "in_the_perfect_film": "Ga at 1.86 Å (5 O), In at 2.11 Å (6 O), In at 2.14 Å (6 O)", "moved_from_there_Å": 0.42, "in_the_perfect_film_in_r²SCAN": {"C_Q_MHz": 3.03, "η": 0.53}, "C_Q_MHz": {"r²SCAN": -4.43, "LAK": -4.26, "HSE06": -4.57}, "η": {"r²SCAN": 0.59, "LAK": 0.58, "HSE06": 0.58}}, {"nucleus": "¹¹⁵In of atom 40", "is": "the nearest metal to an H on metal", "neighbours": "O at 2.11, 2.17, 2.23, 2.26, 2.38 and 2.61 Å; H at 1.86 Å; nearest metal Ga at 3.00 Å", "from_the_defect_Å": 1.86, "in_the_perfect_film": "O at 2.05, 2.08, 2.10, 2.14, 2.37 and 2.59 Å; nearest metal Ga at 3.01 Å", "moved_from_there_Å": 0.3, "in_the_perfect_film_in_r²SCAN": {"C_Q_MHz": -193, "η": 0.81}, "C_Q_MHz": {"r²SCAN": 240, "LAK": 238, "HSE06": 249}, "η": {"r²SCAN": 0.75, "LAK": 0.76, "HSE06": 0.72}}, {"nucleus": "¹¹⁵In of atom 35", "is": "a metal with a share of the trapped electrons", "neighbours": "O at 2.10, 2.18 and 2.40 Å; H at 2.11 Å; nearest metal In at 2.82 Å", "from_the_defect_Å": 1.4, "in_the_perfect_film": "O at 2.08, 2.11, 2.14, 2.17, 2.18 and 2.30 Å; nearest metal Ga at 2.85 Å", "moved_from_there_Å": 1.08, "s_electrons_gained_in_r²SCAN": 0.18, "in_the_perfect_film_in_r²SCAN": {"C_Q_MHz": -157, "η": 0.9}, "C_Q_MHz": {"r²SCAN": -349, "LAK": -363, "HSE06": -370}, "η": {"r²SCAN": 0.53, "LAK": 0.5, "HSE06": 0.52}}, {"nucleus": "¹¹⁵In of atom 6", "is": "a metal with a share of the trapped electrons", "neighbours": "O at 2.18, 2.18, 2.18 and 2.21 Å; nearest metal In at 2.82 Å", "from_the_defect_Å": 1.88, "in_the_perfect_film": "O at 2.03, 2.10, 2.14, 2.16 and 2.16 Å; nearest metal Ga at 3.11 Å", "moved_from_there_Å": 0.18, "s_electrons_gained_in_r²SCAN": 0.1, "in_the_perfect_film_in_r²SCAN": {"C_Q_MHz": 287, "η": 0.32}, "C_Q_MHz": {"r²SCAN": 281, "LAK": 285, "HSE06": 294}, "η": {"r²SCAN": 0.73, "LAK": 0.76, "HSE06": 0.73}}], "other_atoms_within_4_Å": {"columns": "the atom (and its neighbours), its distance from the defect in Å, C_Q in MHz in the perfect film in r²SCAN, the same here in r²SCAN, LAK and HSE06, and η here in r²SCAN", "rows": ["O 151 (In2Ga, was In2Ga2) 2.08 4.00 4.51 4.25 4.78 0.88", "Ga 69 (4 O) 2.15 16.6 -8.0 -8.2 -8.4 0.61", "O 120 (In3Ga) 2.47 1.37 1.56 1.49 -1.65 0.98", "O 111 (In3Ga, was In2Ga) 2.74 2.22 2.67 2.47 2.87 0.95", "O 162 (In2Ga2, was InGa2) 2.85 3.92 2.46 2.34 2.52 0.54", "In 37 (5 O) 2.87 250 289 285 304 0.70", "O 118 (In3) 2.92 2.32 2.93 2.73 3.05 0.42", "O 130 (In2Ga, was In3Ga) 3.06 2.89 4.74 4.40 4.97 0.98", "O 178 (In2Ga) 3.17 5.27 4.54 4.18 4.80 0.48", "O 99 (In4) 3.18 2.84 1.84 1.67 1.93 0.53", "O 91 (In2Ga) 3.19 4.37 3.90 3.64 4.11 0.22", "Ga 58 (4 O) 3.23 25.5 22.2 22.3 22.9 0.54", "O 129 (In3Ga) 3.28 2.63 2.54 2.39 2.63 0.80", "O 173 (InGa2) 3.30 6.03 5.14 4.94 5.28 0.09", "O 157 (In3Ga) 3.32 -3.42 -2.93 -2.81 -3.02 0.23", "O 77 (In4) 3.37 -2.12 2.09 1.90 2.21 0.66", "O 174 (In2Ga) 3.37 5.84 5.64 5.31 5.90 0.74", "In 44 (5 O, was 6 O) 3.40 -234 -262 -259 -273 0.53", "Ga 64 (4 O) 3.44 13.9 -13.9 -14.0 -14.6 0.65", "O 108 (In2Ga2) 3.44 -2.54 1.59 1.49 1.57 0.78", "O 155 (In2Ga) 3.49 5.76 5.87 5.48 6.13 0.31", "In 33 (6 O) 3.53 -227 -89 -88 -94 0.18", "In 2 (5 O, was 4 O) 3.71 -199 226 223 236 0.56", "Ga 62 (5 O) 3.75 19.2 27.1 27.3 27.9 0.61", "O 88 (InGa2, was InGa3) 3.92 -2.47 3.19 3.04 -3.30 0.99", "O 87 (In3Ga) 3.94 -1.92 -1.93 -1.77 -2.06 0.72", "In 13 (6 O) 3.95 196 184 182 194 0.92", "O 135 (In2Ga, was In3Ga) 3.95 1.62 -2.39 -2.37 2.41 0.97"]}, "run_times": ["r²SCAN ground state, with core levels and field gradients, in VASP, 2 runs (180 atoms): 479 to 943 s each on 16 vCPUs (AMD EPYC, Intel Xeon).", "LAK ground state, with core levels and field gradients, in VASP (180 atoms): 746 s on 16 vCPUs (Intel Xeon).", "HSE06 ground state, with core levels and field gradients, in VASP (180 atoms): 3,480 s on 16 vCPUs (AMD EPYC)."]}